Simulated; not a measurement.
{"formula": "YSCl", "space_group": "Pmmn", "property": "band gap", "method": {"name": "HSE06, without phonons or spin–orbit coupling, but for the values that name the coupling", "program": "dft", "known_error": "In our tests on 150 semiconductors to which it gave 1 to 4 eV, HSE06 missed the measured gap by 0.3 eV on average, and was up to about 1 eV too narrow in ionic ones."}, "notes": ["Coordinates of k are in the reciprocal axes of the conventional cell."], "values": {"band_gap_eV": 3.9, "gap_type": "direct", "valence_top_at": "Γ", "conduction_bottom_at": "Γ", "least_direct_gap_eV": 3.9, "band_gap_with_spin_orbit_eV": 3.88}, "structure": {"origin_choice": 2, "cell": {"a": 3.998, "b": 5.345, "c": 7.439}, "sites": [["Y", "2a", 0.25, 0.25, 0.1566], ["S", "2b", 0.25, 0.75, 0.0961], ["Cl", "2b", 0.25, 0.75, 0.6071]], "relaxed_in": "r²SCAN+rVV10", "starting_structure": "a calculated one, made by putting other elements into a structure from the Materials Project or the Crystallography Open Database and relaxing it with the learned potential PET-OMat"}, "ground_state": {"method": "r²SCAN+rVV10", "program": "dft", "energy_above_hull_meV_per_atom": 13, "band_gap_eV": 3.25, "magnetic_order": "none"}, "notes_on_the_results": {"notes": ["The valence bands are as high at the zone-boundary point k = (0, 0, 0.5), to within 0.01 eV.", "The gap with spin–orbit coupling is HSE06's, less the 0.02 eV that the coupling takes from the gap in r²SCAN on this structure.", "The remaining notes are on the crystal's structure and ground state.", "The crystal lies 13 meV per atom above another structure of this formula, one built by analogy with a form of DySCl, in space group P2_1/c."]}, "run_times": {"this_property": ["HSE06 single point with band energies (6 atoms, 32 k-points, bands at 1 k-point): 4 s on 16 vCPUs (AMD EPYC).", "r²SCAN single point, 2 runs (6 atoms): 5 s (72 k-points) and 6 s (240 k-points) on 4 vCPUs (AMD EPYC).", "r²SCAN single point with band energies, 2 runs (6 atoms, 72 k-points): 5 s (bands at 91 k-points) and 5 s (bands at 8 k-points) on 4 vCPUs (AMD EPYC).", "r²SCAN+SOC single point with band energies (6 atoms, 72 k-points, with a search for the band edges over many further k-points): 5 s on 16 vCPUs (Intel Xeon).", "Together these used 3.8 vCPU-minutes.", "Of these, the runs added for a study of the band edges with spin–orbit coupling (methods run: r²SCAN, r²SCAN+SOC) used 2.7 vCPU-minutes.", "A calculation may also rest on runs that weren't added for it."]}}